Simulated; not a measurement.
{"title": "A matched pair for the selective deposition of SiO₂: Si(NCO)₄, with BuSH as the inhibitor, on Mo(110) and on SiO₂", "precursor": "Si(NCO)₄ [tetrakis(isocyanato)silane]", "inhibitor": "BuSH [butanethiol]", "co-reactant": "H₂O [water]", "series": ["Selective deposition: Si(NCO)₄ [tetrakis(isocyanato)silane], after BuSH [butanethiol], on two surfaces. The first is each member in turn, and the second is amorphous SiO₂ with 4.1 OH per nm²", "Selective deposition: each precursor, after BuSH [butanethiol], on two surfaces. The first is bare Mo(110), and the second is amorphous SiO₂ with 4.1 OH per nm²"], "method": "Plane-wave PAW DFT, on periodic slabs. Learned potentials quenched any glass and proposed the poses and paths, and r²SCAN+rVV10 refined the lowest, so it gives the structures, bond lengths and charges. The other functionals' energies are single points on those structures, with hybrids only where the slab has a gap. A lower pose or path may exist, and only a few sorts of first reaction were searched. On a layer those were up to three sorts at what is left of the surface, and one attack on the inhibitor.", "known_errors": "Such calculations failed our test of whether they predict a measured selectivity. A kinetic rule, which we fixed beforehand, turned their energies into a call of growth on one surface, on the other, or with no selectivity. It was right for 22 of 50 published cases (44%), where always saying “no selectivity” is right for 25. Of the 25 selective cases it got 6 and had 3 backwards, and it called 9 of the other 25 selective. Where all the functionals agreed it was right for 19 of 38. On 24 further cases it got 11, as does that same guess. This tests the slabs, the energies and that rule together, and says nothing of any one energy's accuracy. The simpler comparisons of rates that are given here weren't tested themselves, and neither they nor the methods' agreement should be read as a forecast of whether or where a film grows. Each surface is one small, ideal patch, which is taken to stay as it is. A rate is that of the most reactive site that was found, however scarce, so a face with few such sites can seem as reactive as one with many. Steps, grain boundaries, dirt, later reactions, the precursor's decomposition in the gas and the growth of nuclei are left out, so a ratio of first steps' rates isn't a film's selectivity. This method's transition states missed our check against measurements: r²SCAN+rVV10 put 18 of 19, mostly of small molecules on silicon and metals, lower against the gas than experiments do, and was off by 0.38 eV on average (76% of their mean size, or 3.7 decades in a rate at 250 °C), and rev-vdW-DF2 by 0.30 eV (59%). A second check judged r²SCAN+rVV10's mean errors by pass marks that we fixed beforehand. Its measurements are mostly of small molecules, and its desorptions mostly of weakly bound ones, near 200 K. The 55 free-energy barriers to desorption from metals were 22% off, mostly too high, which passes, but is no better than guessing one value for all (rev-vdW-DF2 was 30% off, mostly too low, and misses). Without Au and Ag r²SCAN+rVV10's error is 32%, which would miss. The 31 on bare oxides and graphite were 18% off, which passes (rev-vdW-DF2 was 29% off, and misses). The 20 prefactors of desorption were 1.5 decades off, mostly too high, which only just passes, but is no better than guessing one value for all. The 16 free-energy barriers to a first reaction on metals were 26% off, mostly too low, which misses (rev-vdW-DF2 was 26% off, mostly too low, and misses). The 14 free-energy barriers to a layer's decomposition on metals were 51% off, mostly too high, which misses, and is no better than guessing one value for all (rev-vdW-DF2 was 50% off, and misses). The worst was four times too high, in a perfect layer that left its fragments no free site, and 3 more layers gave no value. The 10 chances that a precursor reacts at a collision were 4.2 decades off, too high in 8, which misses, and is no better than guessing one value for all (rev-vdW-DF2 was 4.0 decades off, too high in 8, and misses). About half of those references are our estimates from the dose that saturates a face, whereas the calculation is for its best site. The 12 chances that H₂ or CH₄ reacts at a collision with a metal were 1.6 decades off, too high in 12, which passes (rev-vdW-DF2 was 1.0 decades off, too high in 10, and passes). The 43 full layers' densities were 27% off, which misses. On metals the outcome was right for 42 of 43 molecules that react on heating, and 18 of 27 that leave whole, which misses. Another 5 of its slowest cases hadn't ended. No rate was checked for a precursor of Mo, Ru or Hf, on a native oxide, or for any precursor on a layer. The SiO₂ slab isn't in its lowest form. The values here count from the slab as it was prepared, unless they say otherwise.", "definitions": "Energies are electronic ones, in eV, with no zero-point term. A binding energy, a top and a reaction energy count from the surface and the molecule apart, and are negative where they lie lower. A reaction's top is its highest saddle, or what stands in for one, and its products may lie higher still. Its barrier is that top above the whole molecule's bound state, as it's given. No barrier was searched between that state and the gas or a path's start, so the desorption barrier is taken as the binding's size. A reaction's values are those of the site where its path was followed, and its product may lie lower at another. A table of the fastest reaction's rates takes each method's own fastest at each temperature. But on a layer each reaction's way in from the gas was followed too, and gives the top where it's the harder step. A layer's loss counts from the intact layer, with any co-reactant apart. It's that of one of the better-held molecules, so a weaker one may go sooner, and the last ones later. A method that has no value for it is given r²SCAN+rVV10's in the fates. Those and the uptakes are a freshly dosed layer's, before any co-reactant. A star marks what is bound to the surface, and ·H a molecule or ligand that has taken up a hydrogen.", "rates": {"about": "Rates are by transition-state theory, from each named method's energies on r²SCAN+rVV10's structures, with a value for each temperature. The spread is the range of the methods' logarithms. rev-vdW-DF2 and optB88-vdW are close kin, so their agreement shows little. Gases are ideal, with their translation, rigid rotation, symmetry number and spin. Calculated vibrations are r²SCAN+rVV10's harmonic ones, of the whole molecule and of the surface's light atoms that it engages. A small imaginary one counts as real, and any under 50 cm⁻¹ is raised to that. Estimated vibrations come from a rule of ours, which turns a gas's rigid motions into soft vibrations and is fitted to calculated ones, so their prefactors are only typical ones. On 919 calculated states, most of them outside that fit, it misses the free energy's thermal part by 12% on average (about 13-fold in a rate at 280 °C), and by far more with bulky ligands, so it's shifted to match a like calculated state where there is one. For a bulky precursor that is bonded or reacting on an insulator's layer, that shift instead comes from fits of ours to how tightly its structure is held, made on about 4,000 calculated states. With each face left out in turn, they miss those states' thermal part by 5% on average (about threefold in a rate at 250 °C). They're less sure in the most crowded states, and at a top that is no saddle. On a conductor's layer the same fits are used, and are less sure, since they were made on insulators. They're corrected there by half of their mean miss on the clean face, for that precursor or else for others. Every site is taken to cover 0.2 nm², to match the calculated one, to ignore its neighbours and to trap each molecule that strikes it while it's empty. Desorption follows from that by detailed balance. “At once” marks a constant over kT/h, about 10¹³ s⁻¹, where this theory fails and no spread is given. A reaction's rate is how fast an unreacted site is converted for good, if that were its only reaction. A product can fall back until its by-product leaves, or until a further step uses it up, which is assumed to take a second. Only the time that a site spends unreacted is counted, so a rate can exceed that step's. A layer's group that leaves as a molecule counts as lost only once it's in the gas. An H atom that splits off an arriving molecule on a metal is assumed not to return. The rate includes the wait for a molecule, so it can't exceed the collisions, and methods that all reach that limit may still differ on the barrier. Tunnelling, other conformers and a weakly bound molecule's free gliding are left out, so the spread isn't the whole error. These are single steps on an ideal face, and not rates of growth.", "celsius": [150, 250, 350], "pressures_Pa": {"precursor": 10, "inhibitor": 100, "co-reactant": 100}}, "surfaces": {"Mo(110)": {"is": "bare Mo(110)", "work_function_eV": {"r²SCAN+rVV10": 4.74}}, "SiO₂": {"is": "amorphous SiO₂ with 4.1 OH per nm²", "note": "This is one patch of 1.5 nm² of one glass, whose sites differ from each other and from other patches'. It has strained small rings, and hollows about 5 Å deep.", "its_form_here": "These are the values of another form of the surface, 0.02 eV below the prepared one in r²SCAN+rVV10, to which it relaxed once a molecule was taken off.", "slab's_band_edges_from_the_vacuum_eV": {"r²SCAN+rVV10": {"highest_filled": -7.92, "lowest_empty": -1.73}, "HSE06-D3(BJ)": {"highest_filled": -8.87, "lowest_empty": -1.55}}}}, "precursor_on_the_clean_surfaces": {"Mo(110)": {"cell": "1.12 nm², 64 atoms before the gas, 3×3 k-points and 540 eV", "whole_molecule": {"held_by": "9 bonds between its C and the face's Mo, 5 bonds between its N and the face's Mo and 4 bonds between its O and the face's Mo", "shortest_distances_Å": {"its C to the face's Mo": 2.13, "its N to the face's Mo": 2.18, "its O to the face's Mo": 2.17}, "its_most_stretched_bond": "O–C, by 18%", "bader_charge_of_the_bound_molecule_e": -3.7, "binding_energy_eV": {"r²SCAN+rVV10": -5.17, "rev-vdW-DF2": -4.67, "optB88-vdW": -4.41, "spread": "0.76 eV (15%)"}, "vibrations": "calculated", "desorption": {"log10_prefactor_per_second_at_250_C": 24.3, "log10_rate_constant_per_second": {"r²SCAN+rVV10": [-38.8, -26.7, -18.6], "rev-vdW-DF2": [-32.8, -21.9, -14.5], "optB88-vdW": [-29.8, -19.4, -12.4], "spread": [9.0, 7.3, 6.2]}}}, "fastest_reaction_by_r²SCAN+rVV10_at_250_C": {"equation": "Si(NCO)₄ → Si(NCO)₃* + NCO*", "doubts": ["Some of these results are doubtful; see the notes after them."], "sort": "scission of its Si–NCO bond", "lengths_at_its_top_Å": {"Si–N, parting": 2.68}, "bader_charge_of_the_gas's_atoms_at_its_end_e": -4.13, "reaction_energy_eV": {"r²SCAN+rVV10": -5.06, "rev-vdW-DF2": -4.56, "optB88-vdW": -4.23, "spread": "0.83 eV (16%)"}, "vibrations": "calculated", "log10_prefactor_per_second_at_250_C": 13.6, "notes_on_the_results": {"doubts": ["By r²SCAN+rVV10 at 250 °C its product mostly falls back, so its rate rests on the assumed further step, and would be higher if that is quicker, as when its parts move apart on the metal or one of them desorbs."]}}}, "SiO₂": {"cell": "1.45 nm², 101 atoms before the gas, 1×1 k-points and 540 eV", "whole_molecule": {"held_by": "2 hydrogen bonds between its O and the face's H", "shortest_distances_Å": {"its O to the face's H": 1.94}, "bader_charge_of_the_bound_molecule_e": 0.0, "binding_energy_eV": {"r²SCAN+rVV10": -1.14, "rev-vdW-DF2": -0.95, "optB88-vdW": -1.31, "HSE06-D3(BJ)": -1.2, "ωB97M-V": -1.2, "spread": "0.36 eV (32%)"}, "vibrations": "calculated", "desorption": {"log10_prefactor_per_second_at_250_C": 19.9, "log10_rate_constant_per_second": {"r²SCAN+rVV10": [7.5, 9.9, 11.5], "rev-vdW-DF2": [9.8, 11.8, 13.1], "optB88-vdW": [5.5, 8.2, 10.1], "HSE06-D3(BJ)": [6.9, 9.4, 11.0], "ωB97M-V": [6.9, 9.4, 11.0], "spread": [4.3, 3.6, 3.0]}}}, "fastest_reaction_by_r²SCAN+rVV10_at_250_C": {"equation": "O–H* + Si(NCO)₄ → O–Si(NCO)₃* + HNCO", "sort": "exchange of its NCO with the face's O–H", "lengths_at_its_top_Å": {"O–H, parting": 1.14, "Si–N, parting": 1.82, "H–N, forming": 1.34, "Si–O, forming": 1.8}, "reaction_energy_with_the_by_product_in_the_gas_eV": {"r²SCAN+rVV10": -0.47, "rev-vdW-DF2": -0.39, "optB88-vdW": -0.56, "HSE06-D3(BJ)": -0.48, "ωB97M-V": -0.51, "spread": "0.17 eV (36%)"}, "desorption_barrier_of_the_by_product_eV": {"r²SCAN+rVV10": 0.59, "rev-vdW-DF2": 0.52, "optB88-vdW": 0.6, "HSE06-D3(BJ)": 0.58, "ωB97M-V": 0.55, "spread": "0.08 eV (14%)"}, "vibrations": "calculated", "log10_prefactor_per_second_at_250_C": 12.1}}}, "inhibitor_on_the_clean_surfaces": {"Mo(110)": {"cell": "1.12 nm², 64 atoms before the gas, 3×3 k-points and 510 eV", "whole_molecule": {"held_by": "2 bonds between its S and the face's Mo", "shortest_distances_Å": {"its S to the face's Mo": 2.42}, "bader_charge_of_the_bound_molecule_e": -0.24, "binding_energy_eV": {"r²SCAN+rVV10": -2.05, "rev-vdW-DF2": -1.85, "optB88-vdW": -1.84, "spread": "0.21 eV (10%)"}, "vibrations": "calculated", "desorption": {"log10_prefactor_per_second_at_250_C": 18.1, "log10_rate_constant_per_second": {"r²SCAN+rVV10": [-5.5, -0.9, 2.1], "rev-vdW-DF2": [-3.1, 1.0, 3.7], "optB88-vdW": [-2.9, 1.1, 3.8], "spread": [2.6, 2.0, 1.7]}}}, "fastest_reaction_by_r²SCAN+rVV10_at_250_C": {"equation": "BuSH → SBu* + H*, by S–H scission", "sort": "scission of its S–H bond", "lengths_at_its_top_Å": {"S–H, parting": 1.41}, "bader_charge_of_the_gas's_atoms_at_its_end_e": -1.1, "vibrations": "calculated", "log10_prefactor_per_second_at_250_C": 12.3}, "other_reactions": [{"equation": "BuSH → C₄H₉S* + H*"}, {"equation": "BuSH → C₄H₉S* + H*, by C–H scission"}]}, "SiO₂": {"cell": "1.45 nm², 101 atoms before the gas, 1×1 k-points and 540 eV", "whole_molecule": {"held_by": "2 hydrogen bonds between its S and the face's H", "shortest_distances_Å": {"its S to the face's H": 2.17}, "bader_charge_of_the_bound_molecule_e": 0.09, "binding_energy_eV": {"r²SCAN+rVV10": -0.94, "rev-vdW-DF2": -0.9, "optB88-vdW": -1.14, "HSE06-D3(BJ)": -1.03, "ωB97M-V": -0.94, "spread": "0.24 eV (26%)"}, "vibrations": "calculated", "desorption": {"log10_prefactor_per_second_at_250_C": 17.4, "log10_rate_constant_per_second": {"r²SCAN+rVV10": [7.6, 9.5, 10.8], "rev-vdW-DF2": [8.1, 9.9, 11.1], "optB88-vdW": [5.2, 7.5, 9.1], "HSE06-D3(BJ)": [6.5, 8.6, 10.0], "ωB97M-V": [7.6, 9.5, 10.8], "spread": [2.9, 2.4, 2.0]}}}, "fastest_reaction_by_r²SCAN+rVV10_at_250_C": {"equation": "OH* + BuSH → SBu* + H₂O", "sort": "condensation of its S–H with the face's O–H group", "lengths_at_its_top_Å": {"S–H, parting": 1.68, "Si–O, parting": 1.74, "H–O, forming": 1.16, "Si–S, forming": 2.47}, "desorption_barrier_of_the_by_product_eV": {"r²SCAN+rVV10": 0.2, "rev-vdW-DF2": 0.06, "optB88-vdW": 0.13, "HSE06-D3(BJ)": 0.06, "ωB97M-V": 0.17, "spread": "0.14 eV (70%)"}, "vibrations": "calculated", "log10_prefactor_per_second_at_250_C": 11.9}, "other_reactions": [{"equation": "BuSH → SBu* + H*, by S–H scission, opening one of the face's Si–O bonds", "notes_on_the_results": {"doubts": ["At 250 °C its product mostly falls back.", "A path with a saddle 0.12 eV lower was passed over, for its poorer product or its other stages."]}}]}}, "inhibitor_layers": {"Mo(110)": {"form": "a layer of C₄H₉S from BuSH, held by S–Mo bonds (BuSH → C₄H₉S* + ½ H₂)", "molecules_in_the_cell": 9, "molecules_per_nm2": 5.9, "height_Å": 7.8, "bonds_to_the_face": {"S–Mo": {"for_each_molecule": 3.0, "mean_Å": 2.52}}, "share_of_the_face_hidden_from_above": 1.0, "widest_opening_from_above_Å": 0.0, "widest_opening_with_one_missing_Å": 0.5, "energy_of_adding_the_first_eV": {"r²SCAN+rVV10": -3.02, "rev-vdW-DF2": -2.81, "optB88-vdW": -2.8, "spread": "0.22 eV (7%)"}, "loss_by_heat": {"equation": "C₄H₉S* → C₄H₉* + S*", "doubts": ["Some of these results are doubtful; see the notes after them."], "reaction_energy_eV": {"r²SCAN+rVV10": -0.21, "rev-vdW-DF2": -0.24, "optB88-vdW": -0.14, "spread": "0.10 eV (48%)"}, "vibrations": "calculated and estimated", "notes_on_the_results": {"doubts": ["By r²SCAN+rVV10 at 250 °C its product mostly falls back, so its rate of crossing is an upper limit on its decomposing by this path.", "In C₄H₉S* → C₄H₉* + S* nothing was followed to the gas. Its products were reached by no joined path, and may still lie far above their lowest places. So the molecule may decompose nearly as fast as it crosses that top.", "Its reaction energy is that of a lower form of the product, to which no way was calculated.", "The layer is crowded, in that its weakest molecule gains 0.7 eV less than a lone one in r²SCAN+rVV10. Any one molecule's loss can relieve that, so a fast loss may only thin the layer."]}}, "loss_by_H₂O": {"equation": "C₄H₉S* + H₂O → BuSH + OH*", "doubts": ["Some of these results are doubtful; see the notes after them."], "note": "In r²SCAN+rVV10 its top is crossed far faster than this, and the rate is set by the escape of what leaves.", "reaction_energy_with_the_by_product_adsorbed_eV": {"r²SCAN+rVV10": 0.27, "rev-vdW-DF2": 0.34, "optB88-vdW": 0.27, "spread": "0.07 eV (26%)"}, "reaction_energy_with_the_by_product_in_the_gas_eV": {"r²SCAN+rVV10": 1.65, "rev-vdW-DF2": 1.54, "optB88-vdW": 1.65, "spread": "0.11 eV (7%)"}, "vibrations": "calculated", "log10_rate_per_molecule_per_second": {"r²SCAN+rVV10": [-10.8, -7.2, -4.8], "rev-vdW-DF2": [-9.4, -6.1, -3.9], "optB88-vdW": [-10.8, -7.2, -4.8], "spread": [1.4, 1.1, 0.9]}, "notes_on_the_results": {"doubts": ["A stretch of its way has no located saddle, and a higher one may lie there.", "This is of H₂O's binding. No bound state of the whole molecule was found.", "The layer is crowded, in that its weakest molecule gains 0.7 eV less than a lone one in r²SCAN+rVV10. Any one molecule's loss can relieve that, so a fast loss may only thin the layer."]}}}, "SiO₂": {"form": "a layer of C₄H₉S from BuSH, held by S–Si bonds, in place of some of the face's OH (BuSH + OH* → C₄H₉S* + H₂O)", "molecules_in_the_cell": 5, "molecules_per_nm2": 3.4, "height_Å": 3.5, "bonds_to_the_face": {"S–Si": {"for_each_molecule": 1.0, "mean_Å": 2.11}}, "share_of_the_face_hidden_from_above": 0.94, "widest_opening_from_above_Å": 1.6, "widest_opening_with_one_missing_Å": 2.4, "face's_protons_left_in_the_cell": {"O–H": 1}, "energy_of_adding_the_first_eV": {"r²SCAN+rVV10": 0.24, "rev-vdW-DF2": 0.19, "optB88-vdW": 0.06, "HSE06-D3(BJ)": 0.06, "ωB97M-V": 0.2, "spread": "0.18 eV (75%)"}, "notes_on_the_results": {"doubts": ["By r²SCAN+rVV10 this form wouldn't be taken up in 100 s at 100 Pa and then stay for a second, between 100 and 300 °C, so the layer may not form.", "At 200 °C, with the inhibitor at 100 Pa and what it gives off at 0.1 Pa, this layer's free energy is about 1.7 eV a cell above that of the clean face, by r²SCAN+rVV10 and a lone molecule's thermal terms. So it would fill only with more of the inhibitor, or less of that gas."]}}}, "precursor_on_a_full_layer": {"Mo(110)": {"note": "These take the layer as given, though r²SCAN+rVV10 doesn't show it to stay at 150 or 250 or 350 °C.", "cell": "1.54 nm², with 214 atoms in the slab and its layer, 2×2 k-points and a cutoff of 540 eV", "whole_molecule": {"held_by": "no bond or hydrogen bond, going by distances", "shortest_distances_Å": {"its C to an inhibitor's H": 2.59}, "height_of_its_Si_above_the_undisturbed_layer's_highest_heavy_atom_Å": 3.4, "bader_charge_of_the_bound_molecule_e": -0.02, "binding_energy_eV": {"r²SCAN+rVV10": -0.51, "rev-vdW-DF2": -0.4, "optB88-vdW": -0.61, "spread": "0.21 eV (41%)"}, "vibrations": "estimated", "desorption": {"log10_rate_constant_per_second": {"r²SCAN+rVV10": ["at once", "at once", "at once"], "rev-vdW-DF2": ["at once", "at once", "at once"], "optB88-vdW": [11.8, 13.0, "at once"]}}}}, "SiO₂": "It wasn't calculated, since this layer isn't shown to stay at any of these temperatures, by any of the methods."}, "precursor_on_a_layer_with_one_molecule_missing": {"Mo(110)": {"note": "These take the layer as given, though r²SCAN+rVV10 doesn't show it to stay at 150 or 250 or 350 °C.", "cell": "1.54 nm², with 200 atoms in the slab and its layer, 2×2 k-points and a cutoff of 540 eV", "whole_molecule": {"held_by": "no bond or hydrogen bond, going by distances", "shortest_distances_Å": {"its C to an inhibitor's H": 2.72}, "height_of_its_Si_above_the_undisturbed_layer's_highest_heavy_atom_Å": 2.7, "bader_charge_of_the_bound_molecule_e": -0.02, "binding_energy_eV": {"r²SCAN+rVV10": -0.49, "rev-vdW-DF2": -0.47, "optB88-vdW": -0.72, "spread": "0.25 eV (51%)"}, "vibrations": "estimated", "desorption": {"log10_rate_constant_per_second": {"r²SCAN+rVV10": ["at once", "at once", "at once"], "rev-vdW-DF2": ["at once", "at once", "at once"], "optB88-vdW": [10.5, 11.9, 12.9]}}}}, "SiO₂": "It wasn't calculated, since this layer isn't shown to stay at any of these temperatures, by any of the methods."}, "comparison": {"about": "These are calculated steps on ideal slabs, and no forecast of whether or where a film grows, even where the methods agree. A rule that we built on such steps called 22 of 50 published cases of selective deposition rightly (44%), where always saying “no selectivity” gets 25. What follows comes from the same states as the rates above. The precursor's uptake is how often an empty site gains it for at least a second. Where the bound molecule stays that long, every collision is assumed to count, less any that a calculated saddle before that state turns back. Otherwise it's the collisions times the chance of its likeliest reaction that leaves its central atom there. It has a range where a product can fall back or carry that atom off, or where the whole molecule, if it ignored its neighbours, would fill most sites but leaves within a second, as the further step that uses that state up takes a second or no time. Where r²SCAN+rVV10 has a by-product leave within that second, its calculated exit is the further step, and gives no range. By our own criterion the inhibitor stays where a lone molecule takes the layer's form within 100 s at 100 Pa, and then can't return to the gas within a second. A form that loses an H to a metal, or an acidic one to a bare metallic nitride's N or a metal's adsorbed O (whose hop to the metal is assumed), stays instead unless it's over 0.2 eV uphill in free energy, with that H adsorbed or gone as H₂ at 0.1 Pa, and always where we lack the H's energy. The layer is then taken to be complete, unless heat removes one of its molecules, or takes one over the top of a scission on a metal (other than a β hydrogen's), within a second, which may only thin it, and the precursor then has no rate. Nor has it where a form that wouldn't last crosses such a top, or loses one of two fragments other than H, sooner than it returns to the gas. Otherwise, where no form stays the surface is taken to be clean, though a few molecules may still break there, and where only another form does, whose layer wasn't calculated, the precursor has no rate. A layer is full by our own cut-off on what a further molecule gains, and a missing molecule's site is as it was before the inhibitor came. Further bonds, cross-links and reactions of a molecule's leftover ligands are left out, and only a few sorts of loss were searched. A form that has given off a by-product is assumed not to return, though on a hydroxylated oxide it might, by taking a neighbouring OH's proton.", "the_inhibitor's_fate": {"Mo(110)": {"r²SCAN+rVV10": ["thins or decomposes", "thins or decomposes", "thins or decomposes"], "rev-vdW-DF2": ["thins or decomposes", "thins or decomposes", "thins or decomposes"], "optB88-vdW": ["thins or decomposes", "thins or decomposes", "thins or decomposes"]}, "SiO₂": {"r²SCAN+rVV10": ["reacts too slowly to stay", "reacts too slowly to stay", "reacts too slowly to stay"], "rev-vdW-DF2": ["reacts too slowly to stay", "reacts too slowly to stay", "reacts too slowly to stay"], "optB88-vdW": ["reacts too slowly to stay", "reacts too slowly to stay", "reacts too slowly to stay"], "HSE06-D3(BJ)": ["reacts too slowly to stay", "reacts too slowly to stay", "reacts too slowly to stay"], "ωB97M-V": ["reacts too slowly to stay", "reacts too slowly to stay", "reacts too slowly to stay"]}}, "log10_of_the_precursor's_uptake_on_Mo(110)_over_that_on_SiO₂": {"without the inhibitor": {"r²SCAN+rVV10": [9.9, 9.5, 9.2], "rev-vdW-DF2": [11.0, 10.4, 10.0], "optB88-vdW": [9.3, 9.1, 8.8], "spread": [1.7, 1.3, 1.2]}}, "at_250_C": {"without the inhibitor": "By r²SCAN+rVV10, on Mo(110) the precursor binds by 5.2 eV and stays, and is assumed to be taken up at every collision, which is an upper limit, as any barrier on its way in is left out. On SiO₂ the precursor is taken up by reacting (O–H* + Si(NCO)₄ → O–Si(NCO)₃* + HNCO), at about 10^-5 s⁻¹. Its calculated uptake is at least tenfold faster on Mo(110) by all 3 methods."}}, "run_times": {"about": "Measured hours of all the calculations that this pair draws on, most of which other records share. A card is a GPU.", "programs": ["dft", "dft", "PET-MAD-S 1.6.0", "simple-dftd3 1.7"], "r²SCAN+rVV10": {"core_hours": 1709.24}, "rev-vdW-DF2": {"core_hours": 260.6}, "optB88-vdW": {"core_hours": 265.48}, "HSE06-D3(BJ)": {"core_hours": 8.53, "card_hours": 0.09}, "ωB97M-V": {"core_hours": 37.88, "card_hours": 0.15}, "searches, and other runs": {"core_hours": 687.2, "card_hours": 0.26}}}